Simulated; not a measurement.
{"formula": "RbPbCrCl6", "space_group": "P312", "property": "effective masses", "method": {"name": "r²SCAN+U+rVV10 without spin–orbit coupling or phonons, as the bare bands' conductivity masses, averaged over each edge's carriers at 300 K", "program": "The DFT code and BoltzTraP2 26.3.1"}, "notes": ["A carrier's mass is the harmonic mean over directions.", "The distance to the next band is the least at one k-point, among the states within 0.1 eV of the edge.", "The masses are averaged over magnetic domains.", "Spin–orbit coupling on its heavy atoms can change the masses markedly.", "The moments are held in their order, which a real crystal may have lost at 300 K. Another order, even of nearly the same energy, can halve or double a heavy mass.", "These masses can depend strongly on the U, and with the same U two codes differed by a quarter in one of our tests. Real carriers in such a crystal may hop as small polarons, which are left out.", "The remaining notes are on the crystal's structure and ground state.", "In our tests on five chlorides and bromides, the gap in r²SCAN with a U was up to 1.5 eV too narrow.", "r²SCAN+U+rVV10 can choose the wrong magnetic order, or give one to a crystal that really has none."], "caution": "Some of these results are doubtful; see the notes after them.", "values": {"electron_mass_mₑ": 15, "electron_masses_by_direction_mₑ": {"in the ab plane": 16, "along c": 13}, "electron_density_of_states_mass_mₑ": 11, "effective_density_of_conduction_states_at_300_K_per_cm3": 8.8e+20, "distance_to_the_next_conduction_band_of_its_spin_eV": 0.01, "hole_mass_mₑ": 36, "hole_masses_by_direction_mₑ": {"in the ab plane": 34, "along c": 41}, "hole_density_of_states_mass_mₑ": 18, "effective_density_of_valence_states_at_300_K_per_cm3": 2e+21, "distance_to_the_next_valence_band_of_its_spin_eV": 0.06}, "structure": {"cell": {"a": 6.954, "c": 6.675}, "sites": [["Rb", "1a", 0, 0, 0], ["Pb", "1d", "1/3", "2/3", 0.5], ["Cr", "1f", "2/3", "1/3", 0.5], ["Cl", "6l", 0.3952, 0.0551, 0.7093]], "relaxed_in": "r²SCAN+U+rVV10 (U = 1 eV on Cr)", "starting_structure": "a calculated one from the Alexandria database"}, "ground_state": {"method": "r²SCAN+U+rVV10", "program": "dft", "energy_above_hull_meV_per_atom": 75, "magnetic_order": "antiferromagnetic"}, "notes_on_the_results": {"notes": ["The magnetic cell is twice as large as the crystal's primitive cell. That folds the bands, so the next band can be the same one, brought from another wavevector."], "on_the_method": {"known_error": "We have no test on magnets or on bands as narrow as its electrons' and holes', whose masses depend strongly on the functional and the U, and whose real carriers often hop as small polarons."}}, "run_times": {"this_property": ["r²SCAN+U+rVV10 single point with band energies, 5 runs (18 atoms, 96 k-points, spin-polarised): from 48 s (bands at 1 k-point) to 7.8 min (bands at 320 k-points) on 16 vCPUs, summing to 15 min.", "BoltzTraP2, band interpolation and Boltzmann transport (18 atoms, 8 bands, 185 irreducible k-points): 4 s on 4 vCPUs (AMD EPYC).", "Together these used 3.9 vCPU-hours."]}}